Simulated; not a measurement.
{"film": "amorphous In–Ga–Zn oxide (In:Ga:Zn = 1:3:2)", "defect": "one added H", "series": "Added H atoms in amorphous In–Ga–Zn oxide (In:Ga:Zn = 1:3:2), from site to site", "method": "Plane-wave PAW DFT in our DFT code, at the one k-point (¼, ¼, ¼) and at the film's own fixed lattice. r²SCAN found the structures, with the middle of a smooth cutoff at 330 eV in the searches and then at 540 eV. HSE06, DD-PBE0 and HISS are single points at those structures, at 510 eV. DD-PBE0 has 1/ε∞ = 0.294 of exact exchange, by the film's calculated ε∞, and HISS is a double range-separated hybrid. An even number of electrons was relaxed without spin, and then tested for a lower magnetic state in r²SCAN, but in the hybrids only at saddles with a narrow gap. \"HSE06, relaxed\" is no single point, but has each structure converged again in HSE06. At each charge DFT relaxed starting structures about the site, and for a full shell that stayed there a learned potential proposed more. The lowest form at the site was taken, which needn't be the lowest in the cell. Where hops were searched, it then settled, step by step, into any lower minimum that it reaches with its electrons kept, either over less than 0.2 eV or, if that minimum is no hop away, by a way no higher than its lowest hop. Values are for the settled form unless they say otherwise. H was searched throughout one sphere, of radius 3.5 Å about an O, so its forms lie at different places. At +1 it's a hydroxyl. At −1 it was searched as H⁻ on metal, and separately as a hydroxyl beside two electrons that metals trap within 4.2 Å of the H, and a level takes the lower of those in each method unless it says otherwise. That second search mostly began by drawing two metals together as the O between them made way. It had no learned potential, hops or settling, so how fast its form arises is unknown, and charge 0 wasn't started from it. A hop moves an O or H by over 1.5 Å to another site, or changes what an H is bonded to. It keeps any trapped electrons at every minimum and saddle on its way, and in r²SCAN has a barrier back of at least 0.15 eV. Its barrier is r²SCAN's highest saddle over the start, with no zero-point energy or correction for images. Where it has several, those within 0.1 eV of that one were tested too, and some lower ones, as where its prefactor is large. Its rate adds the waiting time over any of them that lengthens the wait by a quarter or more in some method. An untested one may still be the slowest. A rate is along that one way, and counts no time in any minimum but the start. A hop's end may fall further. A single hop may be undone, so these aren't the activation energies of diffusion. Climbing-image nudged elastic bands (NEBs) ran towards the likeliest neighbouring minima. A saddle was sought at each hump, and any that converged was relaxed down both sides, until saddles, or NEBs with no hump, joined the two ends, or a few rounds had run. The lowest hops found are given, with each sort of end in turn. Rates are from harmonic transition-state theory with quantum modes and no thermal expansion, times Skodje and Truhlar's tunnelling factor for a parabolic barrier. A prefactor is one saddle's rate divided by exp(−barrier/kT), so it includes the zero-point energy, which the barrier leaves out. Every method's rate has r²SCAN's prefactor, in which any other mode within 15 cm⁻¹ of zero counts as 15. The modes are the whole cell's, at the lower cutoff. Structures and charges are r²SCAN's. In, Ga and Zn count as bonded to O within 2.65, 2.35 and 2.5 Å, and to H within 2.45, 2.2 and 2.25. A bond to O is broken or made if it passes that by 0.15 Å on both sides. Coordinates are in Å from the O, the vacant site, the H or the middle of two H.", "film's_making": "The film is modelled by 8 cubic, periodic and stoichiometric cells of 168 atoms, with no surface and no hydrogen of their own. A learned potential cooled each from a melt, at 10 K/ps from 1,900 to 700 K, at no pressure. r²SCAN relaxed the cells to zero pressure, though a cube keeps a shear stress of about 1 GPa, and aged them: it put a vacancy (neutral, and +2) or a proton at each O, or a hydride beside each metal atom, relaxed, undid that and relaxed again, and kept any form that was over 0.04 eV lower with no O–O or metal–metal bond. A wider search can still find lower ones. A sputtered or ALD film isn't made so, and its structure may differ.", "known_errors": "At 34 sites r²SCAN's search was repeated with twice the effort and another seed. Of their 50 lowest barriers, 37 stayed within 0.05 eV. The rest moved by a median of 24%, and three several-fold, mostly as the defect began in another form. At the full cutoff and with opposite finite differences, 12 hops' r²SCAN prefactors moved by 0.08 of a decade (root mean square; 20%), but the harmonic approximation itself wasn't tested. Converged again in cells eight times as large, in r²SCAN at the lower cutoff, 61 barriers moved by 0.10 eV (root mean square; 12% of their mean), and most where the defect rearranges the film widely. Nine more had saddles whose filled level lay over r²SCAN's conduction edge or within 0.3 eV of it, and at least four of those ionised. Even with their electrons kept at the defect, the nine fell by 25% on average (17% in HSE06 at those structures), and two by over 75%. At the same structures, 31 r²SCAN barriers differed in VASP by 0.05 eV (root mean square; 6%). Against the RPA at the same structures, 36 barriers of defects with H were on average 12% lower in r²SCAN, and 7 to 8% in HSE06 and DD-PBE0, while HISS's scattered by 12%. For 24 of bare vacancies, the root mean square difference was 5% in HSE06 and DD-PBE0, 10% in r²SCAN and 14% in HISS. ", "lab_check": "We found no measurement of single hops in a film, or of H⁻'s, so only H⁺'s long-range diffusion was tested. For H⁺ in crystalline In₂O₃, HSE06's diffusivity at 450 °C was 6 times the measured one, within our bar of 30 times, but its activation energy was 44% (0.21 eV) too high, which misses our bar of 25%. In amorphous InGaZnO₄, HSE06's diffusivity (a geometric mean of eight cells) was off from four measured ones by a factor of 12 (from the logarithms' root mean square), within the bar of 30, being about 12 times too low at 100 °C and 19 times too high at 400. Its activation energy was 54% (0.44 eV) over the slope through those four, which misses the bar of 25%, and the other methods' were 46 to 68% over. The search was widened after the first comparison, in which HSE06 had a factor of 14 and 61%. The four are from one study, by way of a later paper's figure, of films rich in H whose ratio we took to be 1:1:1, and don't lie on one line: deuterium's slope up to 200 °C is 0.89 eV, and H's from 300 °C is 1.29. In crystalline ZnO, where we set no bar as measured slopes disagree, HSE06's diffusivity at 300 °C was about 85 times two measured ones, which traps may lower. Models of films' anneals and transistors' drift that were built on like calculations have missed their tests against measurements.", "cell": {"atoms": "In12 Ga36 Zn24 O96", "side_Å": 12.84, "film's_density_g/cm³": 5.48}, "site": "cell 8, site 146, an O that was chosen at random, apart from its cell's others", "charges": [{"charge": "+1", "start": {"hydrogen_is": "a hydroxyl", "hydrogen": [{"nearest_O_Å": 0.971, "next_O_Å": 2.17, "between_those_O_Å": 2.73, "nearest_O's_metals": "Zn at 2.01 Å (4 O), In at 2.21 Å (5 O), Zn at 2.23 Å (4 O)", "Bader_charge_e": 0.58}]}, "search": "16 relaxations at neighbouring places, 31 NEBs and 38 saddles", "hops": [{"hop": "the proton moves to another O", "saddles_on_the_way": 2, "at_the_highest": "H turns on its O", "H_moves_Å": [2.74], "film's_change": {"furthest_move": "Zn by 0.64 Å", "move_over_0.5_Å": "1 Zn", "bonds_broken": "1 Zn–O"}, "saddle": {"its_unstable_mode_moves_most": "H", "hydrogen": [{"nearest_O_Å": 0.961, "next_O_Å": 2.47, "between_those_O_Å": 2.94, "nearest_O's_metals": "Zn at 1.91 Å (4 O), In at 2.06 Å (5 O)", "Bader_charge_e": 0.54}], "atoms_within_3.5_Å_of_the_moving_H_xyz": "H 0.00 0.00 0.00; O -0.61 -0.73 0.13; Zn 0.80 1.88 -1.02; Zn -1.56 -0.36 1.74; O -0.86 1.48 -1.78; In 0.02 -2.30 -1.07; O -2.13 1.49 0.99; O 1.00 -1.05 -2.46; O 2.53 1.11 -1.00; Ga -1.46 0.01 -2.67; O 1.48 -2.72 0.41; O -0.37 0.05 3.24; O 0.55 3.34 0.37", "imaginary_wavenumber_cm⁻¹": 385}, "end": {"hydrogen_is": "a hydroxyl", "hydrogen": [{"nearest_O_Å": 1.01, "next_O_Å": 1.59, "between_those_O_Å": 2.59, "nearest_O's_metals": "Zn at 1.98 Å (5 O), In at 2.20 Å (6 O), In at 2.26 Å (6 O)", "Bader_charge_e": 0.62}]}, "end_over_the_start_eV": {"r²SCAN": 0.17, "HSE06": 0.16, "DD-PBE0": 0.15, "HISS": 0.1, "HSE06, relaxed": 0.16}, "barrier_eV": {"r²SCAN": 0.32, "HSE06": 0.34, "DD-PBE0": 0.33, "HISS": 0.3, "HSE06, relaxed": 0.35}, "barrier's_range_across_methods": {"eV": 0.05, "percent_of_their_mean": 16}, "repeats": [{"method": "Exact exchange with RPA correlation in our DFT code, on r²SCAN's orbitals, with a screening cutoff of 200 eV and at the same k-point and structures. The program warns of so coarse a mesh, but in one InGaZnO₄ cell a 2×2×2 one moved a level and two barriers by under 0.01 eV (about 1% of a barrier).", "barrier_eV": 0.35}], "zero-point_change_eV": -0.02, "rates": {"100 °C": {"prefactor_THz": 7.0, "log10_of_the_rate_per_second": {"r²SCAN": 8.5, "HSE06": 8.2, "DD-PBE0": 8.4, "HISS": 8.9, "HSE06, relaxed": 8.1}, "range_in_decades": 0.7, "H's_rate_over_D's": 1.6}, "250 °C": {"prefactor_THz": 6.8, "log10_of_the_rate_per_second": {"r²SCAN": 9.7, "HSE06": 9.5, "DD-PBE0": 9.7, "HISS": 10.0, "HSE06, relaxed": 9.5}, "range_in_decades": 0.5, "H's_rate_over_D's": 1.4}, "400 °C": {"prefactor_THz": 6.8, "log10_of_the_rate_per_second": {"r²SCAN": 10.4, "HSE06": 10.3, "DD-PBE0": 10.4, "HISS": 10.6, "HSE06, relaxed": 10.2}, "range_in_decades": 0.4, "H's_rate_over_D's": 1.4}}}, {"hop": "the proton moves to another O", "saddles_on_the_way": 2, "H_moves_Å": [4.87], "film's_change": {"furthest_move": "O by 0.81 Å", "move_over_0.5_Å": "1 O"}, "saddle": {"its_unstable_mode_moves_most": "H", "hydrogen": [{"nearest_O_Å": 0.963, "next_O_Å": 2.28, "between_those_O_Å": 2.98, "nearest_O's_metals": "Ga at 1.86 Å (4 O), In at 2.31 Å (6 O)", "Bader_charge_e": 0.56}], "atoms_within_3.5_Å_of_the_moving_H_xyz": "H 0.00 0.00 0.00; O -0.68 0.21 -0.65; Zn 1.30 -0.31 1.66; O 0.05 -1.73 1.49; Ga -1.27 -1.39 -1.39; O 0.79 1.76 1.77; O 1.32 2.11 -0.86; In -2.64 0.88 0.36; O 2.81 -0.28 0.43; O 1.32 -2.42 -1.09; Ga 0.19 2.96 0.42; O -1.93 0.14 2.30; O -2.98 -1.01 -0.66; Ga 0.88 1.80 -2.62; O -1.63 2.82 0.96; Zn -0.99 1.78 2.76", "imaginary_wavenumber_cm⁻¹": 370}, "end": {"hydrogen_is": "a hydroxyl", "hydrogen": [{"nearest_O_Å": 1.013, "next_O_Å": 1.53, "between_those_O_Å": 2.55, "nearest_O's_metals": "Ga at 1.92 Å (5 O), Zn at 2.07 Å (4 O), In at 2.30 Å (6 O)", "Bader_charge_e": 0.63}]}, "end_over_the_start_eV": {"r²SCAN": 0.2, "HSE06": 0.25, "DD-PBE0": 0.28, "HISS": 0.39, "HSE06, relaxed": 0.25}, "barrier_eV": {"r²SCAN": 1.12, "HSE06": 1.16, "DD-PBE0": 1.18, "HISS": 1.24, "HSE06, relaxed": 1.16}, "barrier's_range_across_methods": {"eV": 0.11, "percent_of_their_mean": 10}, "zero-point_change_eV": -0.05, "rates": {"100 °C": {"prefactor_THz": 80.0, "log10_of_the_rate_per_second": {"r²SCAN": -1.3, "HSE06": -1.7, "DD-PBE0": -2.1, "HISS": -2.8, "HSE06, relaxed": -1.8}, "range_in_decades": 1.5, "H's_rate_over_D's": 1.6}, "250 °C": {"prefactor_THz": 66.0, "log10_of_the_rate_per_second": {"r²SCAN": 3.0, "HSE06": 2.7, "DD-PBE0": 2.4, "HISS": 1.9, "HSE06, relaxed": 2.6}, "range_in_decades": 1.1, "H's_rate_over_D's": 1.5}, "400 °C": {"prefactor_THz": 61.0, "log10_of_the_rate_per_second": {"r²SCAN": 5.4, "HSE06": 5.1, "DD-PBE0": 4.9, "HISS": 4.5, "HSE06, relaxed": 5.1}, "range_in_decades": 0.8, "H's_rate_over_D's": 1.4}}}, {"hop": "the proton moves to another O", "saddles_on_the_way": 3, "at_the_highest": "H turns on its O", "H_moves_Å": [5.04], "film's_change": {"furthest_move": "Zn by 1.12 Å", "move_over_0.5_Å": "1 Zn, 1 O and 1 Ga", "bonds_broken": "1 In–O and 2 Zn–O", "bonds_made": "1 Ga–O and 1 Zn–O"}, "saddle": {"its_unstable_mode_moves_most": "H", "hydrogen": [{"nearest_O_Å": 0.961, "next_O_Å": 2.45, "between_those_O_Å": 3.17, "nearest_O's_metals": "Ga at 1.85 Å (4 O), In at 2.12 Å (6 O)", "Bader_charge_e": 0.56}], "atoms_within_3.5_Å_of_the_moving_H_xyz": "H 0.00 0.00 0.00; O -0.68 0.66 0.14; Zn 0.60 -1.86 1.06; Ga -1.44 0.67 1.83; O -0.15 -2.36 -0.66; O 0.85 0.93 -2.16; In -1.36 1.16 -1.82; O 1.63 -0.44 2.04; O -0.90 -1.03 2.37; In 2.67 0.65 -0.79; O 2.28 2.35 0.25; O 2.63 -1.35 -1.46; Zn 1.18 2.56 1.76; Ga 1.26 -2.54 -1.78; O -0.71 2.14 2.66", "imaginary_wavenumber_cm⁻¹": 334}, "end": {"hydrogen_is": "a hydroxyl", "hydrogen": [{"nearest_O_Å": 0.984, "next_O_Å": 1.81, "between_those_O_Å": 2.77, "nearest_O's_metals": "Ga at 1.87 Å (4 O), In at 2.12 Å (6 O)", "Bader_charge_e": 0.62}]}, "end_over_the_start_eV": {"r²SCAN": 0.85, "HSE06": 0.84, "DD-PBE0": 0.85, "HISS": 0.89, "HSE06, relaxed": 0.85}, "barrier_eV": {"r²SCAN": 1.13, "HSE06": 1.12, "DD-PBE0": 1.12, "HISS": 1.13, "HSE06, relaxed": 1.11}, "barrier's_range_across_methods": {"eV": 0.02, "percent_of_their_mean": 2}, "zero-point_change_eV": -0.02, "rates": {"100 °C": {"prefactor_THz": 38.0, "log10_of_the_rate_per_second": {"r²SCAN": -1.7, "HSE06": -1.6, "DD-PBE0": -1.6, "HISS": -1.7, "HSE06, relaxed": -1.4}, "range_in_decades": 0.3, "H's_rate_over_D's": 1.5}, "250 °C": {"prefactor_THz": 38.0, "log10_of_the_rate_per_second": {"r²SCAN": 2.7, "HSE06": 2.7, "DD-PBE0": 2.8, "HISS": 2.7, "HSE06, relaxed": 2.9}, "range_in_decades": 0.2, "H's_rate_over_D's": 1.4}, "400 °C": {"prefactor_THz": 38.0, "log10_of_the_rate_per_second": {"r²SCAN": 5.1, "HSE06": 5.2, "DD-PBE0": 5.2, "HISS": 5.1, "HSE06, relaxed": 5.3}, "range_in_decades": 0.2, "H's_rate_over_D's": 1.4}}}]}, {"charge": "−1", "start": {"hydrogen_is": "H on metal", "hydrogen": [{"nearest_O_Å": 2.632, "its_metals": "Zn at 1.82 Å (3 O), In at 1.96 Å (4 O), Zn at 2.00 Å (3 O)", "Bader_charge_e": -0.49}]}, "search": "22 relaxations at neighbouring places, 16 NEBs and 19 saddles", "hops": [{"hop": "H moves among the metals", "saddles_on_the_way": 1, "H_moves_Å": [2.2], "film's_change": {"furthest_move": "O by 1.80 Å", "move_over_0.5_Å": "5 O, 2 Zn and 1 Ga", "bonds_broken": "1 In–O, 1 Ga–O and 4 Zn–O", "bonds_made": "1 In–O, 1 Ga–O and 3 Zn–O"}, "saddle": {"its_unstable_mode_moves_most": "H", "hydrogen": [{"nearest_O_Å": 2.412, "its_metals": "Zn at 1.70 Å (3 O), In at 2.19 Å (5 O), In at 2.40 Å (6 O)", "Bader_charge_e": -0.49}], "atoms_within_3.5_Å_of_the_moving_H_xyz": "H 0.00 0.00 0.00; Zn -0.11 1.14 -1.26; In -1.24 1.03 1.49; In 0.15 -2.29 0.70; O -1.59 -1.08 1.46; O -0.55 2.53 -0.02; O 1.81 -1.32 1.34; O 1.41 0.58 -2.36; O -1.17 -0.01 -2.61; O 0.28 -2.34 -1.70; O 0.21 0.59 3.01; Ga 0.47 -0.91 -2.91; Ga 1.90 0.13 2.49; Zn 1.42 2.75 0.57; O -2.97 1.28 0.11; Zn -2.92 0.05 -1.41; O 2.63 1.49 1.49", "imaginary_wavenumber_cm⁻¹": 67}, "end": {"hydrogen_is": "H on metal", "hydrogen": [{"nearest_O_Å": 2.496, "its_metals": "Zn at 1.82 Å (3 O), In at 1.85 Å (4 O)", "Bader_charge_e": -0.45}]}, "end_over_the_start_eV": {"r²SCAN": 0.45, "HSE06": 0.43, "DD-PBE0": 0.42, "HISS": 0.42, "HSE06, relaxed": 0.43}, "barrier_eV": {"r²SCAN": 0.61, "HSE06": 0.69, "DD-PBE0": 0.71, "HISS": 0.82, "HSE06, relaxed": 0.7}, "barrier's_range_across_methods": {"eV": 0.21, "percent_of_their_mean": 29}, "repeats": [{"method": "Exact exchange with RPA correlation in our DFT code, on r²SCAN's orbitals, with a screening cutoff of 200 eV and at the same k-point and structures. The program warns of so coarse a mesh, but in one InGaZnO₄ cell a 2×2×2 one moved a level and two barriers by under 0.01 eV (about 1% of a barrier).", "barrier_eV": 0.67}], "zero-point_change_eV": -0.04, "rates": {"100 °C": {"prefactor_THz": 7.4, "log10_of_the_rate_per_second": {"r²SCAN": 4.6, "HSE06": 3.6, "DD-PBE0": 3.3, "HISS": 1.8, "HSE06, relaxed": 3.4}, "range_in_decades": 2.8, "H's_rate_over_D's": 1.0}, "250 °C": {"prefactor_THz": 6.4, "log10_of_the_rate_per_second": {"r²SCAN": 6.9, "HSE06": 6.2, "DD-PBE0": 6.0, "HISS": 4.9, "HSE06, relaxed": 6.0}, "range_in_decades": 2.0, "H's_rate_over_D's": 1.0}, "400 °C": {"prefactor_THz": 6.0, "log10_of_the_rate_per_second": {"r²SCAN": 8.2, "HSE06": 7.6, "DD-PBE0": 7.5, "HISS": 6.6, "HSE06, relaxed": 7.5}, "range_in_decades": 1.6, "H's_rate_over_D's": 1.0}}}, {"hop": "from H on metal to a hydroxyl", "saddles_on_the_way": 1, "H_moves_Å": [2.44], "film's_change": {"furthest_move": "Zn by 0.67 Å", "move_over_0.5_Å": "1 Zn", "bonds_broken": "2 Zn–O", "bonds_made": "1 Zn–O"}, "saddle": {"its_unstable_mode_moves_most": "H", "hydrogen": [{"nearest_O_Å": 1.413, "next_O_Å": 2.77, "between_those_O_Å": 3.08, "nearest_O's_metals": "Zn at 1.89 Å (4 O), Ga at 2.05 Å (5 O), In at 2.31 Å (6 O)", "its_metals": "Zn at 1.86 Å (3 O), In at 2.06 Å (4 O)", "Bader_charge_e": -0.06}], "atoms_within_3.5_Å_of_the_moving_H_xyz": "H 0.00 0.00 0.00; O -0.64 0.66 -1.07; Zn 1.69 0.20 0.75; In -0.72 -1.21 1.51; Zn 0.08 -0.64 -2.23; Ga -2.49 0.95 -0.24; O 2.44 0.68 -1.13; O -2.63 -0.96 0.17; O 1.36 1.91 1.63; Zn -0.58 2.08 2.10; O -1.22 0.36 2.77; O -2.01 2.43 0.80; O 1.69 -1.65 -2.40", "imaginary_wavenumber_cm⁻¹": 1191}, "end": {"hydrogen_is": "a hydroxyl", "hydrogen": [{"nearest_O_Å": 0.965, "next_O_Å": 2.44, "between_those_O_Å": 3.03, "nearest_O's_metals": "Zn at 1.92 Å (4 O), Ga at 2.17 Å (5 O), In at 2.29 Å (6 O)", "Bader_charge_e": 0.57}], "trapped_electrons": {"of_the_highest_filled_level": "In with 4 O has 24% (and gains 0.72 e), Zn with 3 O has 18% (and gains 0.40 e)", "closest_of_those_metals": "In–Zn at 2.68 Å, against 3.43 in the perfect film"}}, "end_over_the_start_eV": {"r²SCAN": 0.21, "HSE06": 0.16, "DD-PBE0": 0.2, "HISS": 0.33, "HSE06, relaxed": 0.17}, "barrier_eV": {"r²SCAN": 1.0, "HSE06": 1.04, "DD-PBE0": 1.1, "HISS": 1.25, "HSE06, relaxed": 1.04}, "barrier's_range_across_methods": {"eV": 0.26, "percent_of_their_mean": 24}, "zero-point_change_eV": -0.07, "rates": {"100 °C": {"prefactor_THz": 140.0, "log10_of_the_rate_per_second": {"r²SCAN": 0.7, "HSE06": 0.1, "DD-PBE0": -0.7, "HISS": -2.8, "HSE06, relaxed": 0.0}, "range_in_decades": 3.5, "H's_rate_over_D's": 3.1}, "250 °C": {"prefactor_THz": 53.0, "log10_of_the_rate_per_second": {"r²SCAN": 4.1, "HSE06": 3.7, "DD-PBE0": 3.2, "HISS": 1.6, "HSE06, relaxed": 3.7}, "range_in_decades": 2.5, "H's_rate_over_D's": 2.0}, "400 °C": {"prefactor_THz": 37.0, "log10_of_the_rate_per_second": {"r²SCAN": 6.1, "HSE06": 5.8, "DD-PBE0": 5.4, "HISS": 4.2, "HSE06, relaxed": 5.7}, "range_in_decades": 1.9, "H's_rate_over_D's": 1.7}}}]}], "note_on_the_runs": "A run of rough relaxations has up to four, with the time of all and the steps of the longest.", "run_times": ["rough r²SCAN relaxations of a search, in our DFT code, 11 runs (169 atoms): 116 to 631 s each on 8 vCPUs (AMD EPYC, Intel Xeon).", "rough r²SCAN bands, with their saddles and descents, in our DFT code, 47 runs (169 atoms): 148 to 2,798 s each on 8 vCPUs (AMD EPYC, Intel Xeon).", "r²SCAN saddle search and single point, in our DFT code, 5 runs (169 atoms): 277 to 405 s each on 8 vCPUs (AMD EPYC).", "single points in HSE06, DD-PBE0, HISS, with the search for lower states, in our DFT code, 10 runs (169 atoms): 39 to 53 s each on one H200.", "HSE06 saddle search and single point, in our DFT code, 5 runs (169 atoms): 28 to 38 s each on one H200.", "r²SCAN relaxation and single point, in our DFT code, 5 runs (169 atoms): 228 to 307 s each on 8 vCPUs (AMD EPYC).", "HSE06 relaxation and single point, in our DFT code, 5 runs (169 atoms): 22 to 33 s each on one H200.", "the whole cell's rough r²SCAN force constants, by finite differences, in our DFT code, 7 runs (169 atoms): 162 to 209 s each on one H200.", "single point with r²SCAN, then the RPA, in our DFT code, 4 runs (169 atoms): 87 to 94 s each on one H200.", "the whole cell's rough r²SCAN force constants, by finite differences, in our DFT code (169 atoms): 233 s on one H100.", "single points in r²SCAN, HSE06, DD-PBE0, HISS, with the search for lower states, in our DFT code, 2 runs (169 atoms): 40 to 60 s each on one H100."]}